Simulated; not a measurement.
{"formula": "MgRuGa", "space_group": "Pmmm", "property": "plasma frequency and Fermi velocity", "method": {"name": "r²SCAN", "program": "The DFT code and BoltzTraP2 26.3.1", "known_error": "In our tests on 28 metals, its plasma frequencies missed the measured ones by 13% in the median and were mostly too high, most of all in the magnets Fe and FeSn, at 1.7 and 2.6 times the measured."}, "notes": ["BoltzTraP2 interpolated the bands from 788 irreducible k-points. The sums over the Fermi surface are at 300 K, without spin–orbit coupling. The plasma frequency is Drude's, unscreened. All electrons are taken to have one mean free path λ, which isn't calculated. Correlations that make electrons heavier are left out.", "These are the figures of the magnetic order that is given, and can change much with that order.", "The remaining notes are on the crystal's structure and ground state.", "r²SCAN can give a metal moments that are too large, or that the real one lacks, and can choose the wrong order."], "caution": "The crystal's structure or ground state is in some doubt; see the notes after the results.", "structure": {"cell": {"a": 2.893, "b": 4.083, "c": 4.625}, "sites": [["Mg", "1a", 0, 0, 0], ["Ru", "1d", 0.5, 0, 0.5], ["Ga", "1g", 0, 0.5, 0.5]], "relaxed_in": "r²SCAN", "starting_structure": "a calculated one from the Alexandria database"}, "values": {"plasma_frequency_eV": 5.12, "rms_fermi_velocity_1e5_m_per_s": 7.28, "resistivity_times_mean_free_path_1e-16_ohm_m2": 14.6, "lowest_plasma_frequency_eV": 4.02, "highest_plasma_frequency_eV": 6.74, "resistivity_times_mean_free_path_along_best_axis_1e-16_ohm_m2": 9.49, "resistivity_times_mean_free_path_along_worst_axis_1e-16_ohm_m2": 23.2}, "ground_state": {"method": "r²SCAN", "program": "dft", "energy_above_hull_meV_per_atom": 43, "magnetic_order": "antiferromagnetic", "kind_of_order_is_decided_in_this_method": false}, "notes_on_the_results": {"notes": ["The plasma frequency is 6.74 eV along b, 4.14 along c and 4.02 along a, with a root mean square of 5.12. On their own k-mesh, these sums have 0.34 states per eV and atom at the Fermi level.", "The resistivity times λ is 9.49 × 10⁻¹⁶ Ω m² along b, 17.7 along c and 23.2 along a, with a harmonic mean of 14.6.", "The remaining notes are on the crystal's structure and ground state.", "Another structure of this formula, one from OQMD in space group Cmcm, lies 14 meV per atom below the crystal.", "The magnetic order is undecided, since the lowest states are too close to rank with confidence.", "The ground state leaves out spin–orbit coupling, which is strong on Ru, and can change or remove the moments, and with them the order and any gap."]}, "run_times": {"this_property": ["r²SCAN single point with band energies, 5 runs (6 atoms, 1,920 k-points, spin-polarised): from 13 s (bands at 315 k-points) to 46 s (bands at 320 k-points) on 16 vCPUs (Intel Xeon), summing to 2.6 min.", "BoltzTraP2, band interpolation and Boltzmann transport, 3 runs (6 atoms, 10 bands): from 9 s (120 irreducible k-points) to 13 s (788 irreducible k-points) on 4 vCPUs (AMD EPYC), summing to 32 s.", "Together these used 43 vCPU-minutes."]}}